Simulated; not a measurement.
{"formula": "La7GeN5", "space_group": "Cmcm", "property": "band gap", "method": {"name": "HSE06, without phonons or spin–orbit coupling", "program": "dft", "known_error": "In our tests HSE06 left no gap in two magnets that are measured to have one of about 1 eV or more."}, "notes": ["The calculation keeps the crystal's symmetry, so it could miss a gap that needs orbitals or charges to order, or atoms to pair."], "caution": "The crystal's structure or ground state is in some doubt; see the notes after the results.", "structure": {"cell": {"a": 3.821, "b": 12.557, "c": 22.869}, "sites": [["La", "4c", 0, 0.4892, 0.25], ["La", "8f", 0, 0.0846, 0.6021], ["La", "8f", 0, 0.1794, 0.1627], ["La", "8f", 0, 0.3632, 0.5313], ["Ge", "4c", 0, 0.8038, 0.25], ["N", "4a", 0, 0, 0], ["N", "8f", 0, 0.2768, 0.0716], ["N", "8f", 0, 0.4484, 0.6403]], "relaxed_in": "r²SCAN", "starting_structure": "a guess, made by putting other elements into another crystal's structure, and relaxing or resizing it with learned potentials"}, "values": {"band_gap_eV": 0.0}, "ground_state": {"method": "r²SCAN", "program": "dft", "energy_above_hull_meV_per_atom": 8, "band_gap_eV": 0.0, "magnetic_order": "ferromagnetic", "kind_of_order_is_decided_in_this_method": false}, "notes_on_the_results": {"notes": ["Neither spin has a gap at the Fermi level in HSE06.", "The remaining notes are on the crystal's structure and ground state.", "The magnetic order is undecided, since a rougher run with opposed spins, which are slight within the atomic spheres, ended near or below parallel spins and wasn't followed up. DFT often gives a metal weak moments that the real one lacks, so this one's may not be real."]}, "run_times": {"this_property": ["HSE06 single point with band energies (26 atoms, 20 k-points, bands at 7 k-points, spin-polarised): 87 s on 32 vCPUs (AMD EPYC)."]}}